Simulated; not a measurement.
{"formula": "Nb", "space_group": "Im-3m", "property": "sound speeds, the Debye temperature, and rough estimates of the thermal conductivity", "method": {"name": "Christoffel's equation for sound, starting from the crystal as relaxed in SCAN", "program": "VASP 6.6.1", "run_in": "SCAN", "by_quantity": ["Debye temperature, longitudinal speed of sound, transverse speed of sound: SCAN, from the elastic constants"], "in_general": "The elastic constants, from strained cells in the ground state's own method, give the speeds and the Debye temperature. Cahill's model gives the conductivity of a glass, and Slack's formula a rough one for the crystal, with no scattering calculated and the anharmonicity guessed from Poisson's ratio. In our test on 51 measured crystals, with r²SCAN's elastic constants, Slack's was typically off by a factor of 2.6, either way. The ground state's own program gives the stresses. Our own scripts fit the elastic constants to them, and apply the published formulas."}, "structure": {"cell": {"a": 3.297}, "sites": [["Nb", "2a", 0, 0, 0]], "relaxed_in": "SCAN", "starting_structure": "a measured one from the Crystallography Open Database"}, "values": {"longitudinal_sound_speed_of_a_polycrystal_in_km/s": 4.82, "shear_sound_speed_of_a_polycrystal_in_km/s": 1.4, "Debye_mean_of_the_sound_speeds_in_km/s": 1.33, "highest_sound_speed_in_any_direction_in_km/s": 5.43, "lowest_sound_speed_in_any_direction_in_km/s": 0.75, "acoustic_impedance_of_a_polycrystal_in_MRayl": 41.5, "Debye_temperature_from_the_elastic_constants_in_K": 152, "least_lattice_thermal_conductivity_at_300_K_by_Cahill's_model_in_W/(m_K)": 0.57, "lattice_thermal_conductivity_at_300_K_by_Slack's_formula_in_W/(m_K)": null}, "notes_on_the_results": {"notes": ["Sound, from the elastic constants by VASP's SCAN: in a polycrystal 4.82 km/s lengthwise and 1.40 in shear, from a bulk modulus of 177 GPa, a shear modulus of 16.8 GPa and a density of 8.61 g/cm³. Its acoustic impedance is 41.5 MRayl.", "The three waves' speeds in km/s are 5.43, 0.75 and 0.75 along a. Over all directions they range from 0.75 to 5.43.", "Debye temperature: 152 K, from a mean speed of 1.33 km/s, which is over the single crystal's directions and weights the slowest waves most.", "Cahill's model gives 0.57 W/(m K) at 300 K for the conductivity that its lattice would have as a glass, which is roughly the least that it could have.", "In SCAN it is a metal, whose electrons carry and scatter heat, so Slack's estimate is left out."]}, "run_times": {"this_calculation": ["The learned potential PET-OMat, finite-difference Hessian to precondition DFT's relaxation, 2 runs (1 atom): 1 s each on 4 vCPUs (AMD EPYC).", "VASP, SCAN relaxation in a fixed cell for the elastic constants, 2 runs (1 atom, 29×29×29 k-mesh, 1 step): 8.8 to 9.2 min each on 4 vCPUs.", "Together these used 72 vCPU-minutes."]}}